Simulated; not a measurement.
{"formula": "ZnSe0.364S0.636", "space_group": "F-43m", "property": "random alloy", "of": {"alloy": "ZnSe1-xSx", "x": 0.636}, "method": {"name": "r²SCAN on a special quasirandom cell of 110 atoms, at 0 K and without the entropy of mixing; the gap is HSE06's without spin–orbit coupling, self-consistent on one k-point, plus what a dense mesh adds in the end members, and with degenerate band edges averaged", "program": "The DFT code, and icet 4.0 for the arrangement", "known_error": "In our tests on 14 alloys of tetrahedral semiconductors, the gap (with spin–orbit coupling, where that was calculated) was on average 0.2 eV narrower than the measured one (mostly at low temperature); outside the nitrides the bowing was on average 0.1 eV off, and usually too small; and six alloys' interaction parameters lay on average 0.03 eV from those fitted to phase diagrams, usually above."}, "notes": ["The distances are means over each shared site's 4 nearest atoms.", "The formation energy is relative to hcp Zn, trigonal Se and orthorhombic S₈.", "Our list of phases has no other structure of this formula, so none was compared."], "structure": {"cell": {"a": 5.488}, "sites": [["Zn", "4a", 0, 0, 0], [{"Se": 0.364, "S": 0.636}, "4c", 0.25, 0.25, 0.25]], "relaxed_in": "r²SCAN", "starting_structure": "one between the relaxed ZnSe and ZnS, both begun in the structure of ZnSe, which is a measured one from the Crystallography Open Database"}, "values": {"band_gap_eV": 2.93, "band_gap_with_spin_orbit_eV": 2.86, "gap_type": "direct", "valence_top_at": "Γ", "conduction_bottom_at": "Γ", "bowing_at_this_x_eV": 0.43, "bowing_with_spin_orbit_eV": 0.49, "end_members_gaps_in_this_structure_eV": {"ZnSe": 2.42, "ZnS": 3.38}, "mixing_energy_meV_per_atom": 7.6, "interaction_parameter_eV_per_shared_site": 0.066, "formation_energy_eV_per_atom": -0.927, "density_g_per_cm3": 4.6, "volume_Å3_per_atom": 20.66, "volume_above_vegards_law_percent": -0.1, "mean_nearest_neighbour_distances_Å": {"Zn–Se": 2.43, "Zn–S": 2.34}}, "ground_state": {"method": "r²SCAN", "program": "dft", "energy_above_hull_meV_per_atom": 8}, "notes_on_the_results": {"notes": ["The gap with spin–orbit coupling is HSE06's, less the 0.07 eV that the coupling takes from r²SCAN's gap in this cell.", "The structure is the supercell's average, in ZnSe's symmetry, and the atoms lie up to 0.15 Å from its sites. A learned potential took the relaxation's first steps, and DFT finished it."]}, "run_times": {"this_property": ["r²SCAN single point, 6 runs (2 atoms): from 1 s (9×9×9 k-mesh) to 11 s (440 k-points) on 4 vCPUs, summing to 21 s.", "r²SCAN relaxation, 2 runs (2 atoms, 6×6×6 k-mesh): 3 s (3 steps) and 4 s (2 steps) on 4 vCPUs (Intel Xeon).", "r²SCAN relaxation (110 atoms, 2×2×2 k-mesh, 4 steps): 8.1 min on 16 vCPUs (AMD EPYC).", "r²SCAN single point with band energies, 6 runs (2 atoms): from 1 s (6×6×6 k-mesh, bands at 2 k-points) to 5 s (55 k-points, bands at 1 k-point) on 4 vCPUs, summing to 15 s.", "r²SCAN single point with band energies (110 atoms, 1 k-point, bands at 1 k-point): 77 s on 16 vCPUs (AMD EPYC).", "The learned potential PET-MAD, first guess at the structure, which DFT may not use (2 atoms): 10 s on 4 vCPUs (Intel Xeon).", "The learned potential PET-MAD, relaxations of the shaken end members, with the choice of their supercell (110 atoms): 51 s on 4 vCPUs (Intel Xeon).", "HSE06 single point with band energies, 4 runs (2 atoms, bands at 1 k-point): from 4 s to 12 s (both of those: 6×6×6 k-mesh) on 16 vCPUs (AMD EPYC), summing to 30 s.", "icet and the learned potential PET-MAD, search for a special quasirandom structure, and its relaxation to start DFT from (110 atoms): 35 s on 4 vCPUs (Intel Xeon).", "r²SCAN+SOC single point with band energies, 2 runs (2 atoms, 55 k-points, bands at 1 k-point): 5 to 10 s each on 4 vCPUs.", "r²SCAN+SOC single point with band energies (110 atoms, 1 k-point, bands at 1 k-point): 34 min on 32 vCPUs (Intel Xeon).", "HSE06 single point with unfolded bands (110 atoms, 1 k-point, bands at 1 k-point): 7.9 min on 32 vCPUs (AMD EPYC).", "Together these used 25 vCPU-hours.", "Its runs, timed or not, include those on its pure end members."]}}